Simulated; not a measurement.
{"formula": "RbN3", "space_group": "I4/mcm", "property": "phonon spectrum", "method": {"name": "harmonic phonons by finite displacements in r²SCAN", "program": "The DFT code for the forces and phonopy 4.13 for the interpolation, with our own scripts for the force constants and sums", "known_error": "In our tests of r²SCAN on insulators without moments, the highest optical frequency at Γ, without any longitudinal shift, was typically 1.3% from the measured one (91 crystals) and the entropy at 298 K 1.2% (62), with nine in ten within about 6 and 4%, but one soft polar mode was 30% too low."}, "notes": ["The force constants are from frozen waves at 13 distinct wavevectors, on a superlattice that is at least 23 Å across.", "The LO–TO splitting is from Born charges and ε∞ found by perturbation theory with r²SCAN.", "The optical frequencies at Γ are without the shift of the longitudinal modes.", "The sums over the modes are given whether or not the crystal survives to each temperature, and leave out anharmonicity and thermal expansion.", "An instability between the calculated wavevectors could be missed, as could a weak one to a uniform strain.", "The Debye temperature is that of a Debye spectrum with the same mean frequency, and can lie far from the usual one, which rests on the sound waves.", "The dispersion's lines are in the reciprocal axes of the conventional cell, and run from Γ up to the wave that doubles the primitive cell. A point with * is interpolated, which is least sure for the lowest branches, and can make a real mode imaginary. At ζ = 0 the longitudinal modes have their shift for that direction.", "Wavevectors q are in the reciprocal axes of the conventional cell.", "The remaining notes are on the crystal's structure and ground state.", "r²SCAN makes azides too stable beside N₂. So an azide can seem stable though the real one would release energy by giving off N₂.", "The gap in r²SCAN is typically 20 to 30% too narrow, by our tests."], "structure": {"cell": {"a": 6.314, "c": 7.481}, "sites": [["Rb", "4a", 0, 0, 0.25], ["N", "4d", 0, 0.5, 0], ["N", "8h", 0.1318, 0.6318, 0]], "relaxed_in": "r²SCAN", "starting_structure": "a measured one from the Crystallography Open Database"}, "values": {"has_imaginary_modes": false, "highest_frequency_cm-1": 2157, "optical_frequencies_at_gamma_cm-1": [68, 68, 94, 98, 110, 110, 118, 134, 134, 146, 146, 159, 188, 660, 663, 663, 664, 1362, 1363, 2101, 2101], "highest_longitudinal_frequency_at_gamma_cm-1": 2157, "frequencies_at_zone_boundary_cm-1": {"q = (1/2, 1/2, 0)": [49, 51, 53, 62, 87, 100, 101, 102, 105, 117, 128, 146, 154, 155, 174, 176, 660, 663, 663, 664, 1363, 1363, 2102, 2151], "q = (1/2, 0, 1/2)": [57, 57, 59, 59, 84, 84, 109, 109, 116, 116, 134, 134, 144, 144, 185, 185, 662, 662, 664, 664, 1363, 1363, 2120, 2120], "q = (0, 0, 1)": [58, 58, 66, 71, 71, 97, 97, 106, 116, 123, 123, 138, 146, 146, 152, 227, 660, 663, 663, 663, 1362, 1363, 2111, 2111]}, "dispersion_cm-1": {"(ζ, 0, 0)": {"ζ = 0": [0, 0, 0, 68, 68, 94, 98, 110, 118, 131, 134, 134, 147, 159, 173, 188, 660, 663, 664, 665, 1362, 1363, 2101, 2157], "ζ = 1/4*": [23, 25, 46, 65, 67, 93, 102, 112, 114, 123, 134, 138, 144, 150, 181, 185, 659, 663, 664, 664, 1362, 1364, 2103, 2153], "ζ = 1/2": [43, 51, 61, 65, 78, 95, 109, 109, 113, 115, 131, 139, 140, 145, 176, 198, 659, 663, 664, 664, 1363, 1363, 2106, 2140], "ζ = 3/4*": [55, 59, 65, 67, 79, 101, 105, 105, 113, 116, 126, 142, 142, 144, 162, 217, 660, 663, 663, 663, 1362, 1363, 2109, 2122], "ζ = 1": [58, 58, 66, 71, 71, 97, 97, 106, 116, 123, 123, 138, 146, 146, 152, 227, 660, 663, 663, 663, 1362, 1363, 2111, 2111]}, "(ζ, ζ, 0)": {"ζ = 0": [0, 0, 0, 68, 68, 94, 98, 110, 118, 131, 134, 134, 147, 159, 173, 188, 660, 663, 664, 665, 1362, 1363, 2101, 2157], "ζ = 1/8*": [14, 17, 36, 65, 68, 93, 100, 108, 116, 127, 134, 136, 144, 164, 171, 186, 659, 663, 664, 665, 1362, 1364, 2101, 2156], "ζ = 1/4": [31, 35, 60, 67, 67, 91, 104, 106, 114, 120, 132, 143, 144, 166, 170, 182, 659, 663, 663, 664, 1362, 1363, 2102, 2154], "ζ = 3/8*": [43, 48, 55, 63, 88, 90, 104, 104, 112, 115, 129, 145, 152, 159, 173, 178, 660, 663, 663, 664, 1362, 1363, 2101, 2152], "ζ = 1/2": [49, 51, 53, 62, 87, 100, 101, 102, 105, 117, 128, 146, 154, 155, 174, 176, 660, 663, 663, 664, 1363, 1363, 2102, 2151]}, "(0, 0, ζ)": {"ζ = 0": [0, 0, 0, 68, 68, 94, 98, 110, 110, 134, 134, 147, 147, 159, 174, 188, 662, 663, 663, 664, 1362, 1363, 2101, 2101], "ζ = 1/4*": [21, 21, 36, 69, 69, 92, 99, 112, 112, 132, 132, 147, 147, 159, 171, 192, 662, 663, 663, 663, 1362, 1363, 2102, 2102], "ζ = 1/2": [37, 37, 69, 70, 70, 84, 102, 106, 106, 128, 128, 147, 147, 156, 163, 207, 662, 662, 663, 663, 1362, 1363, 2106, 2106], "ζ = 3/4*": [53, 53, 70, 70, 72, 97, 97, 99, 104, 124, 124, 146, 146, 150, 153, 222, 660, 663, 664, 664, 1362, 1364, 2110, 2110], "ζ = 1": [58, 58, 66, 71, 71, 97, 97, 106, 116, 123, 123, 138, 146, 146, 152, 227, 660, 663, 663, 663, 1362, 1363, 2111, 2111]}}, "density_of_states": {"bin_width_cm-1": 200, "percent_of_modes": [66, 1, 0, 17, 0, 0, 8, 0, 0, 0, 8]}, "mean_frequency_cm-1": 474, "mean_frequency_by_element_cm-1": {"Rb": 76, "N": 607}, "debye_temperature_of_the_mean_frequency_K": 910, "widest_gap_cm-1": 737, "branch_groups": [{"branches": 16, "range_cm-1": [0, 227], "kinetic_energy_percent": {"N": 63, "Rb": 37}}, {"branches": 4, "range_cm-1": [659, 665], "kinetic_energy_percent": {"N": 100}}, {"branches": 2, "range_cm-1": [1362, 1364], "kinetic_energy_percent": {"N": 100}}, {"branches": 2, "range_cm-1": [2101, 2157], "kinetic_energy_percent": {"N": 100}}], "zero_point_energy_meV_per_atom": 88.2, "vibrational_free_energy_meV_per_atom": {"50 K": 87, "100 K": 83, "200 K": 64, "298 K": 38, "600 K": -78, "1000 K": -283}, "vibrational_entropy_J_per_K_mol_atoms": {"50 K": 4.7, "100 K": 12.2, "200 K": 22.6, "298 K": 29.6, "600 K": 43.3, "1000 K": 54.6}, "isochoric_heat_capacity_J_per_K_mol_atoms": {"50 K": 8.1, "100 K": 13.4, "200 K": 16.5, "298 K": 18.2, "600 K": 21.2, "1000 K": 23.0}, "isochoric_specific_heat_at_298_K_J_per_g_K": 0.571, "mean_on_site_force_constant_N_per_m": {"Rb": 34, "N": 671}, "rms_displacement_along_one_axis_at_298_K_Å": {"Rb": 0.154, "N": 0.168}, "rms_displacement_along_one_axis_at_0_K_Å": {"Rb": 0.055, "N": 0.08}, "rms_displacement_by_axis_at_298_K_Å": {"Rb": {"c": 0.146, "perpendicular to c": 0.157}, "N": {"c": 0.194, "perpendicular to c": 0.153}}}, "measured": ["Measured: highest zone-centre phonon 2008 cm⁻¹ (infrared).", "Measured: standard entropy 120 J/(mol K) (tetragonal, 298 K)."], "ground_state": {"method": "r²SCAN", "program": "dft", "energy_above_hull_meV_per_atom": 0, "magnetic_order": "none"}, "notes_on_the_results": {"notes": ["The zone's boundary is listed only where a wave doubles the cell. The softest mode there has 85% of its kinetic energy on Rb and 15% on N, and moves the atoms mostly along c."]}, "run_times": {"this_property": ["r²SCAN single point, 22 runs: from 8 s (8 atoms, 4×4×4 k-mesh) to 18 s (16 atoms, 32 k-points) on 4 vCPUs (AMD EPYC), summing to 5.3 min.", "r²SCAN single point, 47 runs (32 atoms, 16 k-points): 7 to 21 s each on 16 vCPUs, summing to 9.2 min.", "r²SCAN DFPT permittivity and Born charges with their ground state (8 atoms, 75 k-points, further k-points of its own for the field's response): 7 s on 4 vCPUs (Intel Xeon 6975P-C).", "phonopy, phonon spectrum and thermal properties from given force constants (8 atoms): 3 s on 4 vCPUs (AMD EPYC).", "phonopy, phonon density of states from given force constants (8 atoms): 2 s on 4 vCPUs (AMD EPYC).", "phonopy, phonon dispersion from given force constants (8 atoms): 2 s on 4 vCPUs (AMD EPYC).", "Together these used 2.8 vCPU-hours."]}}